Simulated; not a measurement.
{"formula": "TiSn3O8", "space_group": "Immm", "property": "band gap", "method": {"name": "HSE06, without phonons or spin–orbit coupling, but for the values that name the coupling", "program": "dft", "known_error": "In our tests on 25 oxides of early transition metals to which it gave 2 to 4 eV, HSE06 missed the measured gap, mostly an edge of absorption, by 0.4 eV on average, and was usually too wide."}, "notes": ["The change that spin–orbit coupling makes to the gap is from HSE06 made self-consistent with it."], "structure": {"cell": {"a": 6.291, "b": 6.669, "c": 6.681}, "sites": [["Ti", "2a", 0, 0, 0], ["Sn", "2b", 0, 0.5, 0.5], ["Sn", "4f", 0.2492, 0.5, 0], ["O", "4g", 0, 0.2997, 0], ["O", "4h", 0, 0.1964, 0.5], ["O", "8m", 0.2392, 0, 0.1906]], "relaxed_in": "r²SCAN", "starting_structure": "an ordered model of a disordered alloy, made by putting other elements into a structure from the Materials Project or the Crystallography Open Database and relaxing it with the learned potential PET-OMat"}, "values": {"band_gap_eV": 3.76, "gap_type": "direct", "valence_top_at": "Γ", "conduction_bottom_at": "Γ", "least_direct_gap_eV": 3.76, "band_gap_with_spin_orbit_eV": 3.76, "least_direct_gap_with_spin_orbit_eV": 3.76}, "ground_state": {"method": "r²SCAN", "program": "dft", "energy_above_hull_meV_per_atom": 28, "band_gap_eV": 2.47, "band_gap_with_spin_orbit_eV": 2.47, "magnetic_order": "none"}, "run_times": {"this_property": ["HSE06 single point with band energies, 2 runs (12 atoms, bands at 1 k-point): 8 s (3×3×3 k-mesh) and 16 s (4×4×4 k-mesh) on 16 vCPUs (AMD EPYC).", "HSE06+SOC single point with band energies (12 atoms, 3×3×3 k-mesh, bands at 1 k-point): 49 s on 16 vCPUs (AMD EPYC).", "Together these used 19 vCPU-minutes."]}}